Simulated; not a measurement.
{"formula": "Rb3CePu2O9", "space_group": "Cm", "property": "band gap", "method": {"name": "HSE06, without phonons or spin–orbit coupling", "program": "dft", "known_error": "We have no test on such magnets, and in our tests on four magnetic dioxides of actinides HSE06 missed the measured gap by 0.3 eV on average."}, "notes": ["Spin–orbit coupling, which is left out, splits a partly filled f shell, and may change this gap markedly.", "Coordinates of k are in the reciprocal axes of the conventional cell.", "The remaining notes are on the crystal's structure and ground state.", "A partly filled 5f shell has several states in r²SCAN, and a calculation can end in one that is up to 0.1 eV per atom above the lowest, with another gap and another ranking of the magnetic orders. An order of the 5f electrons can distort a crystal far more here than it really does: in our tests it strained a cubic one by 3.5%.", "r²SCAN puts the filled 5f levels of plutonium too high and the empty ones too low, so the real gap may be much wider than r²SCAN's, as it was by 1.5 to 2 eV in our tests of three dioxides.", "r²SCAN can choose the wrong magnetic order, or give one to a crystal that really has none."], "caution": "The crystal's structure or ground state is in some doubt; see the notes after the results.", "structure": {"cell": {"a": 10.699, "b": 6.157, "c": 7.549, "beta": 90.11}, "sites": [["Rb", "2a", 0, 0, 0], ["Rb", "2a", 0.3322, 0, 0.6638], ["Rb", "2a", 0.6651, 0, 0.335], ["Ce", "2a", 0.0062, 0, 0.5011], ["Pu", "2a", 0.3311, 0, 0.1653], ["Pu", "2a", 0.6644, 0, 0.8342], ["O", "2a", 0.1612, 0, 0.3257], ["O", "2a", 0.5206, 0, 0.9897], ["O", "2a", 0.8084, 0, 0.6819], ["O", "4b", 0.0753, 0.2503, 0.6678], ["O", "4b", 0.26, 0.2309, 0.0096], ["O", "4b", 0.405, 0.231, 0.3169]], "relaxed_in": "r²SCAN", "starting_structure": "a calculated one from the Alexandria database"}, "values": {"band_gap_eV": 2.26, "gap_type": "direct", "valence_top_at": "zone-boundary point k = (0.5, 0.5, −0.5)", "conduction_bottom_at": "zone-boundary point k = (0.5, 0.5, −0.5)", "least_direct_gap_eV": 2.26, "band_gap_with_spin_orbit_eV": null}, "ground_state": {"method": "r²SCAN", "program": "dft", "energy_above_hull_meV_per_atom": 51, "band_gap_eV": 0.68, "band_gap_with_spin_orbit_eV": 0.55, "magnetic_order": "ferromagnetic", "kind_of_order_is_decided_in_this_method": false}, "notes_on_the_results": {"notes": ["Both edges belong to the majority spin.", "The conduction bands are as low at the zone-boundary point k = (0, 0, 0.5), to within 0.01 eV.", "HSE06 with spin–orbit coupling isn't set up here for magnets. The change that the coupling makes in r²SCAN would leave a gap of 2.13 eV, but what it does to this partly filled shell there needn't hold in HSE06.", "The remaining notes are on the crystal's structure and ground state.", "The crystal's relaxation began in space group P-3m1 with 15 atoms in the primitive cell, and didn't keep that symmetry.", "The ground state's moments on plutonium are the spins alone, without the orbital moments that spin–orbit coupling brings. The real moments on plutonium, and their order, may be quite different, or they may vanish."]}, "run_times": {"this_property": ["HSE06 single point with band energies (15 atoms, 36 k-points, bands at 7 k-points, spin-polarised): 9.0 min on 16 vCPUs (Intel Xeon).", "PBEsol+U single point, 2 runs (15 atoms, 16 k-points, spin-polarised): 38 to 71 s each on 4 vCPUs (Intel Xeon).", "PBEsol+U search for the lowest filling of the orbitals (15 atoms, 16 k-points, spin-polarised, light settings): 3.2 min on 4 vCPUs (Intel Xeon).", "HSE06 single point with band energies, with its SCF unconverged, 2 runs (15 atoms, 36 k-points, bands at 7 k-points, spin-polarised): 1.9 to 5.0 min each on 16 vCPUs (Intel Xeon).", "Together these used 4.6 vCPU-hours."]}}